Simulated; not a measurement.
{"material": "amorphous Si₅₆B₄₄ oxide", "family": "silicate glasses and oxynitrides", "design": {"base": "Si", "second": "B", "second_percent": 44, "third": null, "third_percent": 0, "fourth": null, "fourth_percent": 0, "nitrogen": 0}, "nominal_atomic_percent": {"B": 15.83, "O": 64.03, "Si": 20.14}, "method": "One cell of this glass, which learned potentials quenched from the melt and DFT then relaxed. One cell's values scatter about the glass's. Springs kept the hot anions from pairing. So fast a quench leaves more disorder than a real glass has, and the composition may really crystallise or unmix. VASP then calculated the cells in r²SCAN+rVV10 at one k-point, without spin. A cell counts as relaxed if no force is over 0.15 eV/Å. A learned potential proposes how the ions follow a strain or a field, and directions in which it slides are pinned. That can leave one cell's modulus a fifth too high. The moduli are Voigt's averages, an upper bound. Neighbours are counted within 1.32 times the cation's usual distance to its three nearest anions, and their means are over the cations. The mean bond length averages each kind of bond's median. The formation energy is from the elements' crystals and molecules, whose runs had their own cutoff and k-meshes, with no correction. The electrons' responses are plain r²SCAN's. The spectrum is of independent electrons on a finer mesh, with the empty bands raised by HSE06's shift. Tauc's line is fitted where α is 30,000 to 200,000 per cm, and no gap is given where it ends well below the cells' lowest transitions. The index is at 633 nm, from ε∞ in a finite field, with that spectrum's dispersion.", "check_against_measurements": {"summary": "Against measurements on dense films and bulk glasses of oxides and oxynitrides, this method's mean error, and its root-mean-square error in a change, were: density 1% low and 5% (45 cases); Young's modulus 18% low and 21% (29 cases); index 1% high and 3% (34 cases); dielectric constant κ 3% low and 37% (76 cases); Tauc gap 13% low and 23% (31 cases, and 1 with no value). Over amorphous materials of all sorts, they were 1% high and 2% for 50 bond lengths, and 1% high and 13% for 53 coordination numbers. No formation energy or thermal conductivity was compared.", "properties": {"density": {"bar": "met", "least_change_taken_as_resolved": "12%"}, "Young's modulus": {"bar": "missed, with an error in a change of 21% (23% among films), against a bar of 11% and 64% for predicting no change", "least_change_taken_as_resolved": "26%"}, "refractive index": {"bar": "missed, with an error in a change of 4.1% among films, against a bar of 3.5% and 19% for predicting no change", "least_change_taken_as_resolved": "7%"}, "dielectric constant κ": {"bar": "missed, with an error in a change of 37% (45% among films), against a bar of 15% and 90% for predicting no change", "least_change_taken_as_resolved": "57%"}, "Tauc gap": {"bar": "missed, with an error in a change of 23%, against a bar of 9% and 39% for predicting no change", "least_change_taken_as_resolved": "26%"}, "mean bond length": {"bar": "missed, with an error in a change of 2.7% among films, against a bar of 2% and 22% for predicting no change", "least_change_taken_as_resolved": "4%"}, "mean coordination number": {"bar": "missed, with an error in a change of 13% (15% among films), against a bar of 10% and 69% for predicting no change", "least_change_taken_as_resolved": "17%"}}}, "atoms_in_the_cell": {"B": 16, "O": 66, "Si": 21}, "density_g_per_cm3": 2.112, "youngs_modulus_gpa": 49.176, "mean_coordination": 3.568, "mean_bond_length_angstrom": 1.526, "formation_energy_ev_per_atom": -2.793, "static_dielectric_constant": 3.674, "refractive_index": 1.47, "tauc_gap_ev": 8.275, "bulk_modulus_gpa": 27.509, "shear_modulus_gpa": 20.455, "electronic_dielectric_constant": 2.138, "hse06_gap_between_levels_at_gamma_ev": 7.257, "failures": [], "structure_from_the_learned_potential": {"cubic_cell_side_angstrom": 11.283, "positions_angstrom": {"B": [[9.176, 7.999, 6.899], [0.881, 1.688, 9.783], [5.288, 4.478, 2.837], [2.925, 3.715, 3.38], [10.188, 2.578, 3.518], [7.238, 4.352, 8.875], [8.477, 0.235, 10.904], [10.884, 6.613, 3.804], [0.469, 11.022, 5.462], [10.583, 9.951, 7.41], [0.683, 10.378, 9.268], [7.318, 4.567, 1.237], [4.801, 0.966, 3.171], [4.966, 4.704, 10.176], [8.873, 4.757, 0.297], [9.259, 0.772, 2.079]], "O": [[1.979, 7.974, 0.189], [0.668, 9.178, 2.196], [8.542, 3.885, 1.363], [5.009, 10.609, 0.367], [2.114, 7.03, 8.92], [9.482, 2.408, 4.695], [3.204, 4.709, 8.054], [9.488, 1.879, 7.338], [6.077, 0.94, 2.639], [5.564, 5.471, 3.733], [9.952, 4.852, 10.808], [0.697, 4.108, 0.958], [4.847, 6.02, 10.539], [11.201, 2.543, 10.256], [1.078, 4.85, 9.752], [7.855, 7.719, 6.791], [10.464, 7.912, 3.933], [6.505, 10.582, 4.644], [2.414, 10.458, 0.747], [5.193, 3.03, 7.096], [10.154, 1.716, 2.474], [8.537, 0.108, 3.032], [4.627, 1.521, 9.108], [10.853, 9.749, 8.725], [10.092, 7.006, 7.102], [7.504, 10.557, 10.91], [3.968, 3.817, 10.474], [0.561, 0.381, 9.663], [7.487, 5.362, 8.002], [4.034, 9.804, 4.948], [9.807, 4.376, 6.58], [3.5, 1.499, 0.169], [0.886, 5.447, 7.202], [3.236, 8.692, 2.543], [6.755, 9.715, 2.098], [0.382, 2.661, 6.029], [8.802, 0.878, 9.74], [5.75, 6.351, 6.263], [1.554, 0.52, 5.182], [1.817, 9.651, 9.419], [0.111, 10.855, 6.76], [4.039, 8.446, 9.902], [2.813, 2.497, 6.586], [4.638, 1.104, 4.523], [1.657, 8.654, 4.596], [9.576, 9.294, 6.783], [8.188, 3.385, 9.067], [3.833, 4.734, 5.544], [6.085, 7.457, 8.677], [11.082, 5.867, 4.909], [2.102, 2.2, 9.422], [2.163, 4.768, 2.956], [3.743, 0.527, 2.466], [5.017, 0.198, 6.843], [11.038, 3.634, 3.409], [11.199, 6.097, 2.576], [7.675, 5.49, 0.236], [9.185, 0.554, 0.74], [7.01, 1.341, 7.906], [11.067, 10.429, 4.434], [6.231, 8.272, 11.221], [2.323, 2.698, 4.048], [6.132, 4.287, 1.778], [4.236, 3.613, 2.968], [3.855, 7.228, 4.664], [6.064, 4.197, 9.55]], "Si": [[4.763, 5.975, 5.06], [5.055, 11.018, 5.299], [5.338, 7.512, 10.101], [1.834, 5.499, 8.498], [3.764, 3.766, 6.839], [5.435, 1.518, 7.714], [0.615, 4.621, 2.473], [10.757, 5.683, 6.477], [6.387, 9.778, 0.511], [7.0, 10.953, 3.131], [8.39, 1.866, 8.541], [0.302, 9.065, 3.767], [1.767, 2.097, 5.434], [3.714, 0.107, 0.904], [2.447, 8.251, 9.921], [10.071, 2.83, 6.162], [6.786, 6.708, 7.445], [3.582, 2.289, 10.071], [2.081, 9.03, 1.422], [3.231, 8.625, 4.182], [0.103, 4.074, 10.753]]}}, "structure_relaxed_by_dft": {"cubic_cell_side_angstrom": 11.266, "positions_angstrom": {"B": [[9.181, 7.957, 6.894], [0.856, 1.699, 9.775], [5.293, 4.465, 2.825], [2.937, 3.691, 3.372], [10.157, 2.601, 3.5], [7.208, 4.321, 8.861], [8.466, 0.215, 10.887], [10.871, 6.619, 3.802], [0.513, 10.985, 5.45], [10.584, 9.913, 7.398], [0.672, 10.369, 9.273], [7.319, 4.604, 1.217], [4.801, 0.991, 3.179], [4.935, 4.704, 10.163], [8.876, 4.804, 0.273], [9.254, 0.763, 2.083]], "O": [[1.999, 7.954, 0.181], [0.649, 9.142, 2.177], [8.587, 4.02, 1.423], [4.982, 10.592, 0.377], [2.118, 7.034, 8.882], [9.412, 2.458, 4.662], [3.244, 4.718, 8.05], [9.445, 1.873, 7.314], [6.085, 0.959, 2.658], [5.554, 5.456, 3.73], [9.956, 4.889, 10.768], [0.711, 4.118, 0.957], [4.828, 6.017, 10.549], [11.163, 2.565, 10.244], [1.109, 4.852, 9.739], [7.865, 7.654, 6.767], [10.425, 7.913, 3.931], [6.483, 10.568, 4.657], [2.391, 10.45, 0.759], [5.177, 3.011, 7.048], [10.142, 1.723, 2.466], [8.536, 0.099, 3.045], [4.592, 1.545, 9.093], [10.825, 9.742, 8.724], [10.113, 6.978, 7.122], [7.476, 10.537, 10.902], [3.94, 3.82, 10.48], [0.552, 0.388, 9.672], [7.478, 5.301, 7.958], [4.007, 9.794, 4.939], [9.822, 4.358, 6.575], [3.469, 1.502, 0.173], [0.924, 5.403, 7.177], [3.223, 8.681, 2.538], [6.73, 9.71, 2.111], [0.347, 2.567, 5.959], [8.795, 0.844, 9.715], [5.72, 6.325, 6.265], [1.619, 0.478, 5.18], [1.809, 9.642, 9.416], [0.168, 10.785, 6.749], [4.051, 8.437, 9.855], [2.766, 2.518, 6.595], [4.631, 1.119, 4.535], [1.633, 8.634, 4.58], [9.576, 9.255, 6.771], [8.149, 3.35, 9.1], [3.804, 4.723, 5.516], [6.111, 7.406, 8.681], [11.077, 5.873, 4.906], [2.075, 2.214, 9.405], [2.177, 4.759, 2.97], [3.746, 0.541, 2.472], [4.977, 0.187, 6.85], [11.024, 3.647, 3.403], [11.207, 6.106, 2.576], [7.635, 5.453, 0.13], [9.167, 0.543, 0.743], [6.98, 1.332, 7.906], [11.066, 10.443, 4.406], [6.213, 8.252, 11.227], [2.333, 2.675, 4.038], [6.141, 4.314, 1.762], [4.249, 3.588, 2.952], [3.839, 7.216, 4.657], [6.012, 4.203, 9.502]], "Si": [[4.745, 5.962, 5.049], [5.028, 11.003, 5.304], [5.34, 7.495, 10.092], [1.86, 5.495, 8.48], [3.753, 3.764, 6.82], [5.408, 1.513, 7.704], [0.631, 4.625, 2.475], [10.77, 5.664, 6.472], [6.362, 9.764, 0.524], [6.994, 10.94, 3.149], [8.37, 1.844, 8.536], [0.281, 9.061, 3.749], [1.774, 2.065, 5.415], [3.691, 0.115, 0.912], [2.458, 8.246, 9.894], [10.035, 2.811, 6.134], [6.785, 6.663, 7.427], [3.548, 2.299, 10.063], [2.07, 9.013, 1.415], [3.211, 8.611, 4.177], [0.117, 4.094, 10.735]]}}, "run_times": ["melt and quench on the learned potential PET-MAD-S 1.6, 5 runs (100 to 103 atoms): 2,860 to 8,639 s each on 4 vCPUs (AMD EPYC, Intel Xeon).", "r²SCAN+rVV10 relaxation in VASP, 6 runs (100 to 103 atoms): 281 to 1,478 s each on 16 vCPUs (AMD EPYC, Intel Xeon).", "r²SCAN response to a field in VASP, 4 runs (100 to 103 atoms): 679 to 1,328 s each on 16 vCPUs (AMD EPYC, Intel Xeon).", "r²SCAN response to a field in VASP (again, by damped steps, as the Born charges had missed their sum rule), 4 runs (100 to 103 atoms): 1,005 to 2,899 s each on 16 vCPUs (AMD EPYC, Intel Xeon).", "r²SCAN+rVV10 force constants in VASP, 4 runs (100 to 103 atoms): 400 to 661 s each on 16 vCPUs (AMD EPYC, Intel Xeon).", "r²SCAN+rVV10 elastic constants in VASP, 6 runs (100 to 103 atoms): 625 to 2,068 s each on 16 vCPUs (AMD EPYC, Intel Xeon).", "HSE06 levels in VASP, 4 runs (100 to 103 atoms): 73 to 115 s each on 16 vCPUs (AMD EPYC, Intel Xeon).", "r²SCAN optical spectrum in VASP, 4 runs (100 to 103 atoms): 391 to 436 s each on 16 vCPUs (Intel Xeon).", "melt and quench on the learned potential PET-MAD-S 1.6 (with VASP's single points, to correct its pressure) (100 atoms): 4,108 s on 4 vCPUs (AMD EPYC)."]}